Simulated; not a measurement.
{"formula": "TaRuSb", "space_group": "F-43m", "property": "point defect", "of": {"defect": "Sb vacancy"}, "method": {"name": "r²SCAN supercell at one k-point, searched from several starting structures in PBEsol, corrected for its size, and set against HSE06's band edges", "program": "VASP 6.6.1, with our DFT code for the band edges and the permittivity, and pydefect 0.10.1 for the correction", "known_error": "This sort of defect wasn't checked systematically, but donors' levels deeper than 0.1 eV were 0.4 eV from measured ones on average, and anion vacancies' 0.6 eV; formation energies were 0.5 eV off for Schottky and Frenkel pairs, nearly all in halides, and a like calculation of neutral oxygen vacancies was 0.8 eV off."}, "caution": "Some of these results are doubtful; see the notes after them.", "structure": {"cell": {"a": 6.153}, "sites": [["Ta", "4a", 0, 0, 0], ["Ru", "4c", 0.25, 0.25, 0.25], ["Sb", "4b", 0.5, 0.5, 0.5]], "relaxed_in": "r²SCAN", "starting_structure": "a calculated one from the Materials Project"}, "values": {"host_band_gap_eV": 1.29, "stable_charges": [1, 0, -1, -2], "further_charges_may_be_stable": true, "transition_levels": [{"charges": "+1/0", "above_valence_band_eV": 0.77, "below_conduction_band_eV": 0.52}, {"charges": "0/-1", "above_valence_band_eV": 0.88, "below_conduction_band_eV": 0.41}, {"charges": "-1/-2", "above_valence_band_eV": 1.02, "below_conduction_band_eV": 0.27}], "formation_energy_with_fermi_level_at_valence_band_top_eV": {"+1": 4.31, "0": 5.09, "-1": 5.97, "-2": 6.99}, "formation_energy_with_fermi_level_in_mid_gap_eV": 4.96, "growth_for_these_energies": {"favours_the_defect": "most", "chemical_potentials_from_elements_at_0_K_eV": {"Sb": -0.54}, "in_equilibrium_with": ["solid TaRu from our own calculations"]}, "opposite_growth": {"chemical_potentials_from_elements_at_0_K_eV": {"Sb": 0.0}, "in_equilibrium_with": ["solid RuSb₂ from the Materials Project", "solid TaSb₂ from the Materials Project"], "adds_to_formation_energy_eV": 0.54}, "unpaired_electrons": {"+1": 0, "0": 1, "-1": 2, "-2": 1}, "capture_of_a_carrier": {"charge_before": 0, "captures": "hole", "zero_phonon_line_eV": 0.77, "relaxation_energy_eV": 0.12, "mean_phonon_energy_meV": null, "huang_rhys_factor": null, "classical_barrier_to_nonradiative_capture_eV": null, "emission_peak_if_radiative_eV": 0.66, "emission_width_at_300_K_eV": 0.18}}, "ground_state": {"method": "r²SCAN", "program": "our DFT code", "energy_above_hull_meV_per_atom": 0, "magnetic_order": "none"}, "notes_on_the_results": {"notes": ["Charges from +3 to −3 were calculated, in a supercell of 48 atoms whose images lie 10.7 Å apart. There, at one mean-value k-point, away from Γ, VASP relaxed 17 defect structures with PBEsol, and then, with r²SCAN, the best at each charge that the defect held. A relaxation stops, often at its first step in the second functional, once it is predicted to gain under 4 meV more in the first or 8 meV in the second, and that gain is counted. One that runs out of steps may have up to 50 meV left. The size correction (after Kumagai and Oba) uses a static permittivity of 30.", "Aligned by the mean electrostatic potential, HSE06's valence-band top lies 0.28 eV below r²SCAN's, and its conduction-band bottom 0.16 eV above r²SCAN's, whose gap is 0.86 eV with the supercell's settings. These values leave out spin–orbit coupling, which narrows the ground state's gap by 0.03 eV. Unless it is said below, a deep level stays put while those edges move, so its depth changes by that edge's shift.", "It isn't clear whether one of its orbitals shifts with a band edge from r²SCAN to HSE06, which leaves its level (−2/−3) unsettled.", "At a charge of +1, its 4 nearest Ru (at first 2.66 Å away) move about 0.1 Å inwards, and its 6 nearest Ta (at first 3.08 Å away) move about 0.05 Å outwards. At a charge of 0, with one unpaired electron and 67% of the atoms' spin on six Ta, its 4 nearest Ru (at first 2.66 Å away) move about 0.05 Å inwards, and its 6 nearest Ta (at first 3.08 Å away) move by under 0.05 Å on average. At a charge of −1, with two unpaired electrons and 59% of the atoms' spin on five Ta, its 4 nearest Ru (at first 2.66 Å away) move about 0.05 Å inwards, and its 6 nearest Ta (at first 3.08 Å away) move by under 0.05 Å on average. At a charge of −2, with one unpaired electron and 62% of the atoms' spin on five Ta, its 4 nearest Ru (at first 2.66 Å away) move by under 0.05 Å on average, and its 6 nearest Ta (at first 3.08 Å away) move about 0.05 Å inwards. At a charge of −3, its 4 nearest Ru (at first 2.66 Å away) move by under 0.05 Å on average, and its 6 nearest Ta (at first 3.08 Å away) move by up to 0.1 Å outwards and 0.1 Å inwards.", "At a charge of 0 the defect can capture a hole from the valence-band top, which frees 0.77 eV. The atoms then move, by 1.5 amu^½ Å in mass-weighted distance, and give 0.12 eV to phonons, so the emission peaks at 0.66 eV. Of that relaxation, 0.04 eV is the correction for the cell's size, mostly for the ions' polarisation beyond it. The motion and its forces are only those within the cell. They relax too little within the cell for the phonons' energy to be told from noise, but by a classical estimate the band is 0.18 eV wide at half its height at 300 K. As it came, that energy is 18 meV, for a Huang–Rhys factor of 6.4, which is only for information. The two states' parabolas cross 0.93 eV up, which is the classical barrier to capture without light. Any error in HSE06's gap passes into these energies. With so little relaxation the barrier can't be told from noise either. In our tests in GaN, this method's emission peaks were 0.15 to 0.9 eV too low.", "This method has missed carriers that trap themselves on low-spin Co in its oxides, so it may miss one on Ru here, and a level near a band edge may in truth be deeper. That near the conduction-band bottom, and at so high a charge, (−1/−2) may not lie in the gap at all, given the error of the correction for the cell's size.", "The energy at a charge of −3 turns on whether one of its orbitals shifts with a band edge from r²SCAN to HSE06, so neither that nor its levels are settled. Whether a charge more negative than −2 is stable isn't known, since that turns on an energy that this method can't give.", "These numbers aren't settled, and are only for information. With the Fermi level at the valence-band top, the formation energy came out at 8.16 eV at a charge of −3. Counted from the valence-band top, the runs put the level (−2/−3) at 1.17 eV.", "The charges 0 and −1 are stable by 0.07 eV at most, which is within this method's error, so they may not all be stable. Each charge's spin was chosen in PBEsol, at a k-point that splits degenerate levels, so a higher one may be the true one.", "The remaining notes are on the crystal's structure and ground state.", "Without spin–orbit coupling, a narrow gap in r²SCAN of a compound of Sb, Te, Hg or Tl can be too wide as well as too narrow."]}, "run_times": {"this_property": ["Our DFT code, r²SCAN single point (3 atoms, 6×6×6 k-mesh): 5 s on 4 vCPUs (AMD EPYC).", "Our DFT code, HSE06 single point with band energies (3 atoms, 6×6×6 k-mesh, bands at 3 k-points): 19 s on 16 vCPUs (AMD EPYC).", "Our DFT code, r²SCAN single point with band energies (3 atoms, 7×7×7 k-mesh, bands at 4 k-points): 5 s on 4 vCPUs (AMD EPYC).", "Our DFT code, r²SCAN DFPT Γ-point phonons, permittivity and Born charges with their ground state (3 atoms, 6×6×6 k-mesh, further k-points of its own for the field's response): 13 s on 4 vCPUs (AMD EPYC).", "pydefect, finite-size charge corrections, 21 runs: 2 to 3 s each on 4 vCPUs, summing to 48 s.", "Its runs, timed or not, include those on the perfect crystal, and any on an element, but not those behind its hull of competing phases."]}}